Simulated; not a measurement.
{"formula": "BaNiSb", "space_group": "P2_13", "property": "Mössbauer parameters", "of": {"nucleus": "121Sb"}, "method": {"name": "r²SCAN+rVV10", "program": "dft", "known_error": "In our tests its isomer shifts missed 16 measured ones by 0.5 mm/s on average, and its quadrupole couplings missed 83 measured ones of various elements, three of them Sb's, by 10% in the median."}, "notes": ["The parameters are for atoms at rest. Velocities are for the γ ray of 37.13 keV. The coupling is eQVzz, for the ground level's tabulated quadrupole moment Q of −543 mb (Stone, IAEA, INDC(NDS)-0833, 2021).", "The isomer shift is against InSb, from the density at the nucleus by a straight line that is fitted to the measured shifts of 16 sites. In our tests that line put InSb itself at +0.47 mm/s, and not at zero. How well it ranks similar crystals hasn't been tested.", "Spin–orbit coupling is left out, which can move the gradients at and beside Sb. In our tests it moved some heavy elements' by next to nothing, and Bi's in Bi₂Se₃ by over half."], "structure": {"cell": {"a": 6.871}, "sites": [["Ba", "4a", 0.1117, 0.1117, 0.1117], ["Ni", "4a", 0.8445, 0.8445, 0.8445], ["Sb", "4a", 0.4106, 0.4106, 0.4106]], "relaxed_in": "r²SCAN+rVV10", "starting_structure": "a calculated one from the Alexandria database"}, "values": {"sites": {"Sb": {"isomer_shift_mm_per_s": 1.59, "quadrupole_coupling_mm_per_s": -1.56, "Vzz_1e21_V_per_m2": 3.55, "asymmetry": 0, "Vzz_axis": "along ⟨111⟩"}}}, "ground_state": {"method": "r²SCAN+rVV10", "program": "dft", "energy_above_hull_meV_per_atom": 112, "magnetic_order": "none"}, "notes_on_the_results": {"notes": ["By Löwdin's projections, Sb's valence shell holds 1.54 s and 3.80 p electrons, of which the p orbital along the axis of Vzz holds 1.26 electrons, and the two across it 1.27 each on average. These counts move charge from anions to cations, so they compare only between sites with like neighbours, and to about 0.03 electron. In our tests an imbalance of under 0.2 electron followed the gradient poorly. In a few test crystals an s electron was worth about −19 mm/s of shift, and a p electron +1."]}, "run_times": {"this_property": ["r²SCAN+rVV10 single point with electric field gradients (12 atoms, 686 k-points): 38 s on 16 vCPUs (Intel Xeon).", "r²SCAN+rVV10 single point with electric field gradients (12 atoms, 250 k-points): 66 s on 4 vCPUs (Intel Xeon).", "r²SCAN+rVV10 single point (12 atoms, 250 k-points): 70 s on 4 vCPUs (Intel Xeon).", "Together these used 19 vCPU-minutes."]}}